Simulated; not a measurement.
{"formula": "Cs2NdTbTe4", "space_group": "P-3m1", "property": "effective masses", "method": {"name": "r²SCAN+rVV10 without spin–orbit coupling or phonons, as the bare bands' conductivity masses, averaged over each edge's carriers at 300 K", "program": "Our DFT code and BoltzTraP2 26.3.1", "known_error": "We have no test with 4f electrons in the core, and in our tests against HSE06 with spin–orbit coupling, r²SCAN's mean masses were 8% off for the electrons of 12 semiconductors and 13% off for the holes of nine, which were mostly too light."}, "notes": ["A carrier's mass is the harmonic mean over directions.", "The distance to the next band is the least at one k-point, among the states within 0.1 eV of the edge.", "Spin–orbit coupling on its heavy atoms can change the masses markedly.", "Real 4f levels, which are left out, can lie within the gap, and then take the place of a band edge.", "Spin–orbit coupling splits a degenerate valence top, and can make the holes' density-of-states mass lighter.", "Values are capped at 50 mₑ. A heavier mass is only rough, and the interpolation's noise can make it far too light.", "The remaining notes are on the crystal's structure and ground state.", "Nd and Tb are calculated as trivalent, with their 4f electrons held in the core, so those moments and levels are left out. Their PAW files are pslibrary's, regenerated with an added f projector that was set by agreement with VASP.", "The gap in r²SCAN+rVV10 is typically 20 to 30% too narrow, by our tests.", "With spin–orbit coupling a gap in r²SCAN+rVV10 is usually too narrow, so it needn't be nearer the real one than the gap without.", "The ground state's values with spin–orbit coupling are our DFT code's without it, plus the changes that VASP finds in r²SCAN, since our DFT code can't add it with our PAW files that hold 4f electrons in the core."], "caution": "The crystal's structure or ground state is in some doubt; see the notes after the results.", "values": {"electron_mass_mₑ": 0.51, "electron_masses_by_direction_mₑ": {"in the ab plane": 0.43, "along c": 0.8}, "electron_density_of_states_mass_mₑ": 1.2, "effective_density_of_conduction_states_at_300_K_per_cm3": 3.5e+19, "conduction_bottom_at": "M", "distance_to_the_next_conduction_band_eV": 0.22, "hole_mass_mₑ": 0.68, "hole_masses_by_direction_mₑ": {"in the ab plane": 0.46, "along c": "over 50"}, "hole_density_of_states_mass_mₑ": 2.3, "effective_density_of_valence_states_at_300_K_per_cm3": 8.6e+19, "valence_top_at": "Γ", "distance_to_the_next_valence_band_eV": 0.0}, "structure": {"cell": {"a": 4.56, "c": 17.735}, "sites": [["Cs", "2d", "1/3", "2/3", 0.2526], ["Nd", "1a", 0, 0, 0], ["Tb", "1b", 0, 0, 0.5], ["Te", "2d", "1/3", "2/3", 0.5946], ["Te", "2d", "1/3", "2/3", 0.8996]], "relaxed_in": "r²SCAN+rVV10", "starting_structure": "a calculated one from the Open Quantum Materials Database"}, "ground_state": {"method": "r²SCAN+rVV10", "program": "our DFT code", "energy_above_hull_meV_per_atom": 1, "magnetic_order_without_4f_moments": "none"}, "notes_on_the_results": {"notes": ["Holes, whose edge lies at Γ: 0.46 mₑ in the ab plane and over 230 along c, with a harmonic mean of 0.68. Their density-of-states mass, with all bands and valleys, is 2.27 mₑ. Two bands meet at the edge, to within 5 meV.", "The remaining notes are on the crystal's structure and ground state.", "The ground state's band edges weren't searched for again with spin–orbit coupling, so its gap with that may be too wide."]}, "run_times": {"this_property": ["Our DFT code, r²SCAN+rVV10 single point with band energies, 2 runs (8 atoms, 36 k-points): 10 s (bands at 1 k-point) and 19 s (bands at 27 k-points) on 4 vCPUs (Intel Xeon).", "Our DFT code, r²SCAN+rVV10 single point with band energies, 5 runs (8 atoms, 36 k-points): from 15 s (bands at 256 k-points) to 21 s (bands at 320 k-points) on 16 vCPUs (Intel Xeon), summing to 88 s.", "BoltzTraP2, band interpolation and Boltzmann transport (8 atoms, 7 bands, 636 irreducible k-points): 22 s on 4 vCPUs (AMD EPYC).", "Together these used 27 vCPU-minutes."]}}